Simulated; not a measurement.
{"material": "amorphous Si₅₅Al₄₅ oxide", "family": "silicate glasses and oxynitrides", "design": {"base": "Si", "second": "Al", "second_percent": 45, "third": null, "third_percent": 0, "fourth": null, "fourth_percent": 0, "nitrogen": 0}, "nominal_atomic_percent": {"Al": 16.22, "O": 63.96, "Si": 19.82}, "method": "One cell of this glass, which learned potentials quenched from the melt and DFT then relaxed. One cell's values scatter about the glass's. Springs kept the hot anions from pairing. So fast a quench leaves more disorder than a real glass has, and the composition may really crystallise or unmix. VASP then calculated the cells in r²SCAN+rVV10 at one k-point, without spin. A cell counts as relaxed if no force is over 0.15 eV/Å. A learned potential proposes how the ions follow a strain or a field, and directions in which it slides are pinned. That can leave one cell's modulus a fifth too high. The moduli are Voigt's averages, an upper bound. Neighbours are counted within 1.32 times the cation's usual distance to its three nearest anions, and their means are over the cations. The mean bond length averages each kind of bond's median. The formation energy is from the elements' crystals and molecules, whose runs had their own cutoff and k-meshes, with no correction. The electrons' responses are plain r²SCAN's. The spectrum is of independent electrons on a finer mesh, with the empty bands raised by HSE06's shift. Tauc's line is fitted where α is 30,000 to 200,000 per cm, and no gap is given where it ends well below the cells' lowest transitions. The index is at 633 nm, from ε∞ in a finite field, with that spectrum's dispersion.", "check_against_measurements": {"summary": "Against measurements on dense films and bulk glasses of oxides and oxynitrides, this method's mean error, and its root-mean-square error in a change, were: density 1% low and 5% (45 cases); Young's modulus 18% low and 21% (29 cases); index 1% high and 3% (34 cases); dielectric constant κ 3% low and 37% (76 cases); Tauc gap 13% low and 23% (31 cases, and 1 with no value). Over amorphous materials of all sorts, they were 1% high and 2% for 50 bond lengths, and 1% high and 13% for 53 coordination numbers. No formation energy or thermal conductivity was compared.", "properties": {"density": {"bar": "met", "least_change_taken_as_resolved": "12%"}, "Young's modulus": {"bar": "missed, with an error in a change of 21% (23% among films), against a bar of 11% and 64% for predicting no change", "least_change_taken_as_resolved": "26%"}, "refractive index": {"bar": "missed, with an error in a change of 4.1% among films, against a bar of 3.5% and 19% for predicting no change", "least_change_taken_as_resolved": "7%"}, "dielectric constant κ": {"bar": "missed, with an error in a change of 37% (45% among films), against a bar of 15% and 90% for predicting no change", "least_change_taken_as_resolved": "57%"}, "Tauc gap": {"bar": "missed, with an error in a change of 23%, against a bar of 9% and 39% for predicting no change", "least_change_taken_as_resolved": "26%"}, "mean bond length": {"bar": "missed, with an error in a change of 2.7% among films, against a bar of 2% and 22% for predicting no change", "least_change_taken_as_resolved": "4%"}, "mean coordination number": {"bar": "missed, with an error in a change of 13% (15% among films), against a bar of 10% and 69% for predicting no change", "least_change_taken_as_resolved": "17%"}}}, "atoms_in_the_cell": {"Al": 16, "O": 64, "Si": 20}, "density_g_per_cm3": 2.651, "youngs_modulus_gpa": 96.836, "mean_coordination": 4.167, "mean_bond_length_angstrom": 1.709, "formation_energy_ev_per_atom": -3.047, "static_dielectric_constant": 5.781, "refractive_index": 1.562, "tauc_gap_ev": 6.278, "bulk_modulus_gpa": 53.855, "shear_modulus_gpa": 40.338, "electronic_dielectric_constant": 2.411, "hse06_gap_between_levels_at_gamma_ev": 5.904, "failures": [], "structure_from_the_learned_potential": {"cubic_cell_side_angstrom": 10.841, "positions_angstrom": {"Al": [[6.837, 8.567, 0.253], [8.893, 10.4, 0.656], [0.273, 3.336, 4.831], [1.297, 4.442, 8.377], [10.403, 9.762, 7.091], [10.71, 5.661, 5.995], [5.387, 6.252, 7.07], [3.335, 10.56, 10.704], [8.261, 0.683, 8.445], [1.224, 1.619, 7.464], [0.218, 0.197, 9.905], [1.12, 9.056, 0.528], [3.132, 4.698, 5.857], [7.684, 5.88, 8.674], [0.517, 7.309, 8.772], [8.703, 3.615, 3.52]], "O": [[4.959, 10.284, 7.686], [8.665, 10.36, 7.088], [6.021, 7.475, 1.304], [4.321, 9.241, 10.065], [9.859, 3.994, 5.96], [1.779, 10.016, 9.972], [2.496, 9.806, 4.03], [9.887, 2.267, 3.942], [3.853, 0.751, 5.653], [6.964, 2.052, 0.503], [1.487, 5.61, 2.519], [1.348, 4.739, 5.396], [8.831, 0.003, 4.521], [7.277, 3.836, 4.454], [2.267, 7.38, 8.763], [7.187, 6.71, 7.054], [8.662, 2.061, 7.48], [2.495, 10.442, 1.45], [5.803, 5.551, 8.7], [7.544, 8.764, 5.443], [6.668, 0.732, 9.11], [6.514, 0.408, 5.853], [0.392, 0.173, 3.16], [6.969, 4.409, 10.453], [0.226, 3.076, 7.874], [7.219, 6.455, 4.456], [9.875, 6.158, 1.465], [1.381, 8.14, 1.939], [1.421, 1.987, 5.652], [0.701, 1.798, 10.423], [9.211, 0.226, 9.814], [5.563, 5.267, 2.906], [0.161, 7.606, 10.502], [2.647, 1.449, 3.354], [9.525, 6.868, 5.691], [10.204, 4.681, 3.666], [8.61, 8.493, 0.722], [10.319, 8.385, 8.032], [3.693, 6.97, 2.493], [0.305, 9.492, 5.544], [2.706, 1.637, 8.398], [4.656, 5.456, 0.428], [0.497, 5.842, 7.671], [0.31, 0.264, 7.98], [4.716, 7.845, 7.788], [4.628, 0.879, 0.004], [9.306, 3.197, 10.437], [0.188, 3.64, 1.501], [2.92, 4.004, 7.612], [5.285, 5.175, 5.638], [0.918, 4.423, 10.037], [6.658, 8.548, 9.322], [10.642, 10.137, 0.614], [4.487, 3.454, 9.604], [8.704, 4.639, 8.094], [3.572, 3.32, 4.917], [1.741, 7.393, 4.409], [8.891, 0.67, 2.023], [3.468, 6.273, 6.625], [2.586, 8.775, 6.472], [5.056, 2.176, 7.373], [8.239, 3.838, 1.901], [8.624, 6.569, 9.933], [6.949, 10.328, 0.562]], "Si": [[3.094, 7.626, 7.447], [0.089, 3.22, 10.773], [3.854, 2.751, 8.295], [6.31, 5.106, 4.339], [7.919, 3.337, 0.44], [1.985, 0.022, 2.912], [5.13, 0.686, 6.673], [9.729, 0.704, 3.359], [2.114, 7.068, 2.823], [9.517, 7.19, 0.255], [5.016, 6.331, 1.79], [6.218, 0.798, 10.662], [9.439, 3.413, 7.449], [2.963, 1.86, 4.875], [7.845, 10.333, 5.665], [0.005, 5.085, 2.195], [7.969, 7.212, 5.658], [5.412, 4.688, 10.08], [5.251, 9.108, 8.78], [1.71, 8.891, 5.097]]}}, "structure_relaxed_by_dft": {"cubic_cell_side_angstrom": 10.811, "positions_angstrom": {"Al": [[6.816, 8.541, 0.257], [8.869, 10.37, 0.652], [0.289, 3.323, 4.818], [1.298, 4.435, 8.348], [10.362, 9.732, 7.08], [10.692, 5.648, 5.956], [5.365, 6.239, 7.046], [3.323, 10.528, 10.663], [8.236, 0.676, 8.417], [1.221, 1.616, 7.444], [0.22, 0.191, 9.873], [1.121, 9.017, 0.521], [3.144, 4.697, 5.829], [7.659, 5.885, 8.638], [0.509, 7.272, 8.759], [8.682, 3.606, 3.535]], "O": [[4.941, 10.256, 7.661], [8.629, 10.317, 7.07], [6.017, 7.446, 1.313], [4.329, 9.209, 10.054], [9.833, 3.983, 5.936], [1.778, 9.979, 9.93], [2.496, 9.781, 4.027], [9.873, 2.261, 3.932], [3.838, 0.746, 5.63], [6.945, 2.053, 0.501], [1.494, 5.588, 2.504], [1.359, 4.722, 5.376], [8.816, 0.0, 4.51], [7.243, 3.79, 4.459], [2.258, 7.356, 8.763], [7.164, 6.692, 7.019], [8.634, 2.05, 7.452], [2.503, 10.405, 1.441], [5.787, 5.542, 8.675], [7.509, 8.733, 5.397], [6.642, 0.733, 9.071], [6.491, 0.408, 5.82], [0.39, 0.156, 3.147], [6.94, 4.416, 10.454], [0.226, 3.07, 7.854], [7.203, 6.409, 4.422], [9.839, 6.141, 1.48], [1.389, 8.126, 1.945], [1.418, 1.983, 5.636], [0.709, 1.791, 10.388], [9.184, 0.223, 9.788], [5.544, 5.22, 2.882], [0.165, 7.576, 10.487], [2.629, 1.454, 3.331], [9.507, 6.854, 5.653], [10.179, 4.674, 3.668], [8.586, 8.477, 0.735], [10.289, 8.37, 8.042], [3.697, 6.957, 2.526], [0.289, 9.468, 5.533], [2.707, 1.621, 8.364], [4.613, 5.465, 0.419], [0.492, 5.83, 7.639], [0.299, 0.265, 7.956], [4.706, 7.825, 7.777], [4.601, 0.892, 10.791], [9.284, 3.204, 10.413], [0.198, 3.618, 1.508], [2.915, 3.996, 7.587], [5.246, 5.163, 5.613], [0.922, 4.425, 10.01], [6.662, 8.518, 9.291], [10.619, 10.105, 0.614], [4.479, 3.443, 9.583], [8.666, 4.633, 8.069], [3.577, 3.314, 4.892], [1.722, 7.369, 4.415], [8.859, 0.678, 2.011], [3.452, 6.265, 6.613], [2.576, 8.764, 6.47], [5.053, 2.183, 7.341], [8.223, 3.837, 1.918], [8.598, 6.544, 9.915], [6.921, 10.301, 0.553]], "Si": [[3.084, 7.611, 7.445], [0.099, 3.214, 10.745], [3.849, 2.745, 8.272], [6.281, 5.065, 4.321], [7.898, 3.341, 0.454], [1.983, 0.017, 2.897], [5.115, 0.689, 6.648], [9.703, 0.703, 3.345], [2.112, 7.046, 2.831], [9.486, 7.168, 0.267], [4.998, 6.307, 1.792], [6.194, 0.805, 10.627], [9.406, 3.409, 7.425], [2.958, 1.86, 4.852], [7.816, 10.296, 5.64], [0.006, 5.067, 2.198], [7.947, 7.186, 5.619], [5.39, 4.688, 10.057], [5.25, 9.084, 8.756], [1.7, 8.871, 5.093]]}}, "run_times": ["melt and quench on the learned potential PET-MAD-S 1.6 (with VASP's single points, to correct its pressure), 4 runs (100 atoms): 6,593 to 6,959 s each on 4 vCPUs (AMD EPYC).", "r²SCAN+rVV10 relaxation in VASP, 6 runs (97 to 100 atoms): 195 to 468 s each on 16 vCPUs (AMD EPYC, Intel Xeon).", "r²SCAN response to a field in VASP, 4 runs (97 to 100 atoms): 554 to 1,346 s each on 16 vCPUs (AMD EPYC, Intel Xeon).", "r²SCAN response to a field in VASP (again, by damped steps, as the Born charges had missed their sum rule), 4 runs (97 to 100 atoms): 1,381 to 2,627 s each on 16 vCPUs (AMD EPYC).", "r²SCAN+rVV10 force constants in VASP, 4 runs (97 to 100 atoms): 452 to 737 s each on 16 vCPUs (AMD EPYC).", "r²SCAN+rVV10 elastic constants in VASP, 6 runs (97 to 100 atoms): 549 to 1,027 s each on 16 vCPUs (AMD EPYC, Intel Xeon).", "HSE06 levels in VASP, 4 runs (97 to 100 atoms): 92 to 136 s each on 16 vCPUs (AMD EPYC, Intel Xeon).", "r²SCAN optical spectrum in VASP, 4 runs (97 to 100 atoms): 300 to 641 s each on 16 vCPUs (Intel Xeon).", "melt and quench on the learned potential PET-MAD-S 1.6, 2 runs (97 atoms): 6,291 to 6,544 s each on 4 vCPUs (AMD EPYC)."]}